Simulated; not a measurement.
{"material": "Pb(111) on LaAlO₃(11−20) (rhombohedral perovskite structure)", "family": "metal films on oxides and halides", "design": {"metal": "Pb(111)", "substrate": "LaAlO3(11-20)"}, "interface": "Pb(111) on LaAlO₃(11−20) (rhombohedral perovskite structure)", "metal_structure": "fcc", "model": "A clean film on a clean face, at 0 K. It is strained to a common cell with at least six of its atoms to a layer, and never to a smaller one or a multiple of that, even where the two lattices match, so it usually meets the face at many different sites. The work of adhesion is the work to part them, or twice the metal's surface energy if that is less. The contact angle follows from it by the Young–Dupré equation.", "method": "r²SCAN+rVV10 with PAW at 450 eV, in the DFT code. The learned potential PET-MAD searched for the face's reconstruction and the film's placing, and DFT relaxed the lowest that it found, with the ceramic's lower half held and the film's outer layers rigid. There is no dipole correction. Each material's crystal and surface energy, and an insulator's band edges, were calculated once beforehand, and aren't among this design's timed runs.", "check_against_measurements": {"summary": "The work of adhesion was compared with published wetting, mostly read at second hand (Harding 1970, Ogino 1973, Li 1992, Gladkikh 2015, and others). Nearly all is of liquid drops, whose works were divided by 0.78, the median ratio of the liquids' measured tensions to the calculated surface energies. On 46 pairs, changes were 0.73 J/m² off, against 0.84 for predicting none, but changes of substrate alone were no better than predicting none, and Fe, Co and Ni on silica came out about 1 J/m² too low. So the least change is supported only for a change of metal. A single contact angle, fitted to all pairs, does better, at 0.60. Pairs that reacted in the laboratory were left out, though some are allowed here, such as Ti on MgO. The angle was not scored, and the height and the barrier are unchecked. Three pairs that were found later, on Y₂O₃ and BaTiO₃, were missed by 0.4 to 0.6 J/m², and leave those figures nearly as they are. Only 16 of the listed crystals were compared, so the rest are unchecked, as are films of Sb, Bi and compounds.", "properties": {"work of adhesion": {"bar": "missed, with an error in a change of 0.73 J/m² where at most 0.45 was allowed, and 73% of signs right where 80% were needed", "least_change_taken_as_resolved": "0.8 J/m²"}}, "failed": {"a work of adhesion's change between two substrates": "an error in a change of 0.68 J/m², against a bar of 0.45 and 0.60 for predicting no change"}}, "work_of_adhesion_J_per_m2": 0.49, "work_to_part_J_per_m2": 0.49, "work_to_part_before_sides_relax_J_per_m2": 0.55, "work_to_part_by_PET_MAD_J_per_m2": 0.3, "given_back_as_sides_relax_J_per_m2": {"film": 0.03, "ceramic": 0.03}, "contact_angle_degrees": 86, "metal_surface_energy_J_per_m2": 0.47, "ceramic_surface_energy_mean_of_both_faces_J_per_m2": 1.86, "first_layer_above_highest_ceramic_atom_angstrom": 2.51, "first_layer_to_nearest_ceramic_atom": {"Pb–O": {"least_angstrom": 2.45, "mean_angstrom": 3.11, "film_atoms": 11, "film_atoms_near_the_least": 4, "near_means_within_angstrom": 0.35}, "Pb–La": {"least_angstrom": 3.65, "mean_angstrom": 3.96, "film_atoms": 11, "film_atoms_near_the_least": 7, "near_means_within_angstrom": 0.35}, "Pb–Al": {"least_angstrom": 3.61, "mean_angstrom": 4.1, "film_atoms": 11, "film_atoms_near_the_least": 6, "near_means_within_angstrom": 0.35}}, "in_the_top_angstrom_of_a_cell_of_the_bare_face": "3 O and 2 La", "area_angstrom2": 121.3, "film_principal_strains": [0.0509, -0.013], "angle_as_laid_between_film_shortest_in_plane_bond_and_face_shortest_repeat_degrees": 11.4, "k_mesh": [3, 2, 1], "electron_barrier_with_HSE06_edges_eV": 1.49, "ceramic_HSE06_gap_on_its_mesh_eV": 5.29, "barrier_range_over_the_middle_atoms_eV": 0.29, "barrier_definition": "The bulk's HSE06 conduction edge, lined up on the electrostatic potential at the slab's middle atoms, less the slab's r²SCAN+rVV10 Fermi level. The range is the span of those atoms' line-ups. That span is between single sites of a thin, relaxed slab, and isn't the mean's error. In 173 test designs the innermost atoms alone moved the mean by at most about 0.25 eV.", "bulk_HSE06_and_r2SCAN_edges_seconds_on_16_CPUs": 36, "crystals": ["LaAlO₃ is indexed in R-3c, with a = 5.353 Å, c = 13.077 Å, as DFT relaxed it. It started from the Crystallography Open Database's entry 1521190, which PET-MAD relaxed first."], "structure_relaxed_by_PET_MAD": {"cell_angstrom": [[-7.577, 5.344, 0.0], [-7.537, -10.687, 0.0], [0.0, 0.0, 32.239]], "elements": ["O", "O", "O", "O", "O", "O", "O", "O", "O", "La", "La", "La", "La", "La", "La", "Al", "Al", "Al", "Al", "Al", "Al", "O", "O", "O", "O", "O", "O", "O", "O", "O", "O", "O", "O", "O", "O", "O", "O", "O", "O", "La", "La", "La", "La", "La", "La", "Al", "Al", "Al", "Al", "Al", "Al", "O", "O", "O", "O", "O", "O", "O", "O", "O", "O", "O", "O", "O", "O", "O", "O", "O", "O", "La", "La", "La", "La", "La", "La", "Al", "Al", "Al", "Al", "Al", "Al", "O", "O", "O", "O", "O", "O", "O", "O", "O", "O", "O", "O", "O", "O", "O", "O", "O", "O", "La", "La", "La", "La", "La", "La", "Al", "Al", "Al", "Al", "Al", "Al", "O", "O", "O", "O", "O", "O", "O", "O", "O", "Pb", "Pb", "Pb", "Pb", "Pb", "Pb", "Pb", "Pb", "Pb", "Pb", "Pb", "Pb", "Pb", "Pb", "Pb", "Pb", "Pb", "Pb", "Pb", "Pb", "Pb", "Pb", "Pb", "Pb", "Pb", "Pb", "Pb", "Pb", "Pb", "Pb", "Pb", "Pb", "Pb", "Pb", "Pb", "Pb", "Pb", "Pb", "Pb", "Pb", "Pb", "Pb", "Pb", "Pb"], "positions_angstrom": [[-11.356, -3.673, 5.5], [-3.806, 1.671, 5.5], [-3.793, -3.673, 5.5], [-7.526, -7.019, 5.5], [-7.553, 3.668, 5.5], [-7.539, -1.675, 5.5], [-9.455, -0.002, 6.412], [-9.442, -5.346, 6.412], [-1.891, -0.002, 6.412], [-9.448, -2.674, 6.418], [-9.434, -8.017, 6.418], [-9.462, 2.67, 6.418], [-13.23, -2.674, 6.457], [-5.68, 2.669, 6.457], [-5.666, -2.674, 6.457], [-7.568, -5.563, 6.594], [-7.596, 5.124, 6.594], [-7.582, -0.22, 6.594], [-11.314, -5.128, 6.594], [-3.764, 0.216, 6.594], [-3.751, -5.128, 6.594], [-13.224, -5.345, 6.539], [-5.673, -0.001, 6.539], [-5.66, -5.345, 6.539], [-11.29, -1.433, 7.615], [-11.277, -6.776, 7.615], [-3.727, -1.433, 7.615], [-7.607, -3.914, 7.616], [-7.593, -9.258, 7.616], [-7.62, 1.429, 7.616], [-7.628, -1.2, 8.091], [-7.614, -6.543, 8.091], [-7.641, 4.144, 8.091], [-11.269, -4.147, 8.091], [-3.719, 1.197, 8.091], [-3.705, -4.147, 8.091], [-13.23, -2.672, 9.063], [-5.68, 2.671, 9.063], [-5.666, -2.672, 9.063], [-13.223, -5.345, 9.209], [-5.673, -0.001, 9.209], [-5.66, -5.345, 9.209], [-9.441, -5.345, 9.22], [-1.891, -0.001, 9.22], [-9.454, -0.001, 9.22], [-11.352, -2.667, 9.187], [-3.802, 2.677, 9.187], [-3.788, -2.667, 9.187], [-7.544, -2.679, 9.187], [-7.531, -8.022, 9.187], [-7.558, 2.665, 9.187], [-9.448, -2.672, 9.292], [-9.435, -8.016, 9.292], [-1.884, -2.672, 9.292], [-7.434, -9.426, 10.464], [-7.461, 1.261, 10.464], [-7.448, -4.082, 10.464], [-11.448, -1.261, 10.464], [-11.434, -6.605, 10.464], [-3.884, -1.261, 10.464], [-7.441, -6.754, 10.614], [-7.468, 3.933, 10.614], [-7.454, -1.411, 10.614], [-11.441, -3.933, 10.614], [-3.891, 1.41, 10.614], [-3.878, -3.933, 10.614], [-9.457, 0.002, 11.805], [-9.44, -5.345, 11.805], [-1.891, -0.009, 11.806], [-9.447, -2.677, 11.832], [-9.441, -8.012, 11.832], [-1.882, -2.673, 11.835], [-13.235, -2.674, 11.842], [-5.681, 2.678, 11.846], [-5.667, -2.675, 11.843], [-7.538, -5.345, 11.893], [-15.098, -5.34, 11.886], [-7.556, 0.001, 11.884], [-11.346, -5.347, 11.89], [-3.792, -0.004, 11.883], [-3.781, -5.351, 11.884], [-13.224, -5.343, 12.028], [-5.673, -0.005, 12.023], [-5.658, -5.35, 12.028], [-11.273, -1.481, 12.999], [-11.265, -6.825, 12.994], [-3.711, -1.472, 13.012], [-7.615, -3.88, 13.014], [-7.621, -9.22, 13.007], [-7.629, 1.467, 13.009], [-11.281, -4.144, 13.494], [-3.734, 1.215, 13.478], [-3.729, -4.139, 13.491], [-7.612, -1.219, 13.474], [-7.594, -6.555, 13.497], [-7.622, 4.121, 13.485], [-13.232, -2.685, 14.504], [-5.682, 2.663, 14.524], [-5.661, -2.66, 14.522], [-13.225, -5.35, 14.64], [-5.679, 0.014, 14.577], [-5.644, -5.362, 14.625], [-9.448, -5.347, 14.678], [-1.878, 0.001, 14.628], [-9.471, -0.009, 14.663], [-11.326, -2.514, 14.464], [-11.306, -7.834, 14.476], [-3.76, -2.508, 14.478], [-7.566, -2.836, 14.466], [-7.56, -8.188, 14.473], [-7.592, 2.49, 14.486], [-9.442, -2.683, 14.65], [-9.437, -8.009, 14.648], [-1.888, -2.678, 14.649], [-7.54, -9.606, 15.628], [-7.546, 1.034, 15.609], [-7.503, -4.233, 15.647], [-11.36, -1.105, 15.614], [-11.357, -6.393, 15.59], [-3.8, -1.057, 15.614], [-10.962, 1.139, 18.12], [-15.034, 5.439, 18.039], [-11.532, 4.444, 18.01], [-13.606, -1.42, 18.206], [-10.191, -2.198, 18.007], [-14.47, 1.862, 17.917], [-16.24, -3.823, 18.003], [-12.812, -4.734, 18.343], [-17.092, -0.478, 18.336], [-15.617, -7.164, 18.18], [-19.822, -2.84, 18.152], [-12.362, 2.532, 20.921], [-8.916, 1.586, 20.843], [-13.055, 5.921, 20.956], [-15.045, 0.087, 20.909], [-11.587, -0.832, 20.823], [-15.765, 3.494, 20.915], [-17.862, -2.384, 20.891], [-14.414, -3.321, 20.92], [-18.464, 1.099, 20.956], [-17.12, -5.734, 20.952], [-13.704, -6.747, 20.92], [-13.894, 4.009, 23.878], [-10.453, 3.038, 23.878], [-7.013, 2.066, 23.878], [-16.638, 1.58, 23.878], [-13.197, 0.609, 23.878], [-9.757, -0.363, 23.878], [-19.382, -0.849, 23.878], [-15.942, -1.82, 23.878], [-12.501, -2.792, 23.878], [-18.686, -4.249, 23.878], [-15.245, -5.221, 23.878], [-11.136, 1.094, 26.739], [-15.273, 5.466, 26.739], [-11.832, 4.495, 26.739], [-13.88, -1.334, 26.739], [-10.44, -2.306, 26.739], [-14.576, 2.066, 26.739], [-16.624, -3.763, 26.739], [-13.184, -4.735, 26.739], [-17.321, -0.363, 26.739], [-15.928, -7.164, 26.739], [-20.065, -2.792, 26.739]]}, "structure_relaxed_by_DFT": {"cell_angstrom": [[-7.577, 5.344, 0.0], [-7.537, -10.687, 0.0], [0.0, 0.0, 32.239]], "elements": ["O", "O", "O", "O", "O", "O", "O", "O", "O", "La", "La", "La", "La", "La", "La", "Al", "Al", "Al", "Al", "Al", "Al", "O", "O", "O", "O", "O", "O", "O", "O", "O", "O", "O", "O", "O", "O", "O", "O", "O", "O", "La", "La", "La", "La", "La", "La", "Al", "Al", "Al", "Al", "Al", "Al", "O", "O", "O", "O", "O", "O", "O", "O", "O", "O", "O", "O", "O", "O", "O", "O", "O", "O", "La", "La", "La", "La", "La", "La", "Al", "Al", "Al", "Al", "Al", "Al", "O", "O", "O", "O", "O", "O", "O", "O", "O", "O", "O", "O", "O", "O", "O", "O", "O", "O", "La", "La", "La", "La", "La", "La", "Al", "Al", "Al", "Al", "Al", "Al", "O", "O", "O", "O", "O", "O", "O", "O", "O", "Pb", "Pb", "Pb", "Pb", "Pb", "Pb", "Pb", "Pb", "Pb", "Pb", "Pb", "Pb", "Pb", "Pb", "Pb", "Pb", "Pb", "Pb", "Pb", "Pb", "Pb", "Pb", "Pb", "Pb", "Pb", "Pb", "Pb", "Pb", "Pb", "Pb", "Pb", "Pb", "Pb", "Pb", "Pb", "Pb", "Pb", "Pb", "Pb", "Pb", "Pb", "Pb", "Pb", "Pb"], "positions_angstrom": [[-11.356, -3.673, 5.5], [-3.806, 1.671, 5.5], [-3.793, -3.673, 5.5], [-7.526, -7.019, 5.5], [-7.553, 3.668, 5.5], [-7.539, -1.675, 5.5], [-9.455, -0.002, 6.412], [-9.442, -5.346, 6.412], [-1.891, -0.002, 6.412], [-9.448, -2.674, 6.418], [-9.434, -8.017, 6.418], [-9.462, 2.67, 6.418], [-13.23, -2.674, 6.457], [-5.68, 2.669, 6.457], [-5.666, -2.674, 6.457], [-7.568, -5.563, 6.594], [-7.596, 5.124, 6.594], [-7.582, -0.22, 6.594], [-11.314, -5.128, 6.594], [-3.764, 0.216, 6.594], [-3.751, -5.128, 6.594], [-13.224, -5.345, 6.539], [-5.673, -0.001, 6.539], [-5.66, -5.345, 6.539], [-11.29, -1.433, 7.615], [-11.277, -6.776, 7.615], [-3.727, -1.433, 7.615], [-7.607, -3.914, 7.616], [-7.593, -9.258, 7.616], [-7.62, 1.429, 7.616], [-7.628, -1.2, 8.091], [-7.614, -6.543, 8.091], [-7.641, 4.144, 8.091], [-11.269, -4.147, 8.091], [-3.719, 1.197, 8.091], [-3.705, -4.147, 8.091], [-13.23, -2.672, 9.063], [-5.68, 2.671, 9.063], [-5.666, -2.672, 9.063], [-13.223, -5.345, 9.209], [-5.673, -0.001, 9.209], [-5.66, -5.345, 9.209], [-9.441, -5.345, 9.22], [-1.891, -0.001, 9.22], [-9.454, -0.001, 9.22], [-11.352, -2.667, 9.187], [-3.802, 2.677, 9.187], [-3.788, -2.667, 9.187], [-7.544, -2.679, 9.187], [-7.531, -8.022, 9.187], [-7.558, 2.665, 9.187], [-9.448, -2.672, 9.292], [-9.435, -8.016, 9.292], [-1.884, -2.672, 9.292], [-7.434, -9.426, 10.464], [-7.461, 1.261, 10.464], [-7.448, -4.082, 10.464], [-11.448, -1.261, 10.464], [-11.434, -6.605, 10.464], [-3.884, -1.261, 10.464], [-7.441, -6.754, 10.614], [-7.468, 3.933, 10.614], [-7.454, -1.411, 10.614], [-11.441, -3.933, 10.614], [-3.891, 1.41, 10.614], [-3.878, -3.933, 10.614], [-9.456, 0.002, 11.781], [-9.44, -5.345, 11.783], [-1.891, -0.004, 11.785], [-9.45, -2.675, 11.855], [-9.441, -8.012, 11.856], [-1.883, -2.674, 11.86], [-13.234, -2.674, 11.865], [-5.681, 2.677, 11.868], [-5.666, -2.675, 11.865], [-7.539, -5.345, 11.901], [-15.102, -5.342, 11.894], [-7.557, 0.0, 11.894], [-11.345, -5.343, 11.898], [-3.792, -0.0, 11.893], [-3.781, -5.346, 11.893], [-13.225, -5.339, 12.021], [-5.673, -0.001, 12.02], [-5.66, -5.344, 12.021], [-11.274, -1.49, 12.981], [-11.266, -6.832, 12.981], [-3.71, -1.478, 12.999], [-7.623, -3.866, 13.0], [-7.62, -9.203, 12.992], [-7.631, 1.484, 12.993], [-11.277, -4.137, 13.479], [-3.73, 1.216, 13.473], [-3.72, -4.136, 13.474], [-7.618, -1.212, 13.469], [-7.6, -6.548, 13.49], [-7.628, 4.131, 13.474], [-13.233, -2.684, 14.485], [-5.683, 2.669, 14.501], [-5.662, -2.662, 14.489], [-13.229, -5.342, 14.656], [-5.682, 0.015, 14.607], [-5.647, -5.349, 14.651], [-9.446, -5.338, 14.709], [-1.879, 0.004, 14.668], [-9.472, -0.006, 14.702], [-11.327, -2.498, 14.463], [-11.308, -7.825, 14.476], [-3.759, -2.502, 14.474], [-7.571, -2.836, 14.464], [-7.563, -8.188, 14.473], [-7.594, 2.492, 14.483], [-9.448, -2.674, 14.631], [-9.439, -8.005, 14.63], [-1.888, -2.672, 14.624], [-7.541, -9.614, 15.602], [-7.546, 1.039, 15.588], [-7.505, -4.232, 15.631], [-11.372, -1.074, 15.582], [-11.358, -6.377, 15.572], [-3.807, -1.058, 15.6], [-10.988, 1.12, 18.12], [-15.016, 5.372, 18.101], [-11.526, 4.446, 18.044], [-13.654, -1.408, 18.188], [-10.17, -2.279, 18.131], [-14.418, 1.943, 17.957], [-16.304, -3.805, 18.083], [-12.861, -4.739, 18.327], [-17.095, -0.437, 18.334], [-15.635, -7.173, 18.156], [-19.832, -2.884, 18.144], [-12.378, 2.552, 20.912], [-8.932, 1.593, 20.825], [-13.073, 5.918, 20.946], [-15.074, 0.124, 20.878], [-11.628, -0.81, 20.816], [-15.789, 3.526, 20.934], [-17.912, -2.378, 20.884], [-14.43, -3.265, 20.901], [-18.505, 1.13, 20.935], [-17.11, -5.692, 20.952], [-13.732, -6.732, 20.893], [-13.874, 3.995, 23.807], [-10.434, 3.024, 23.807], [-6.993, 2.052, 23.807], [-16.619, 1.566, 23.807], [-13.178, 0.595, 23.807], [-9.738, -0.377, 23.807], [-19.363, -0.862, 23.807], [-15.922, -1.834, 23.807], [-12.482, -2.806, 23.807], [-18.667, -4.263, 23.807], [-15.226, -5.234, 23.807], [-11.117, 1.081, 26.667], [-15.253, 5.453, 26.667], [-11.813, 4.481, 26.667], [-13.861, -1.348, 26.667], [-10.42, -2.32, 26.667], [-14.557, 2.052, 26.667], [-16.605, -3.777, 26.667], [-13.165, -4.749, 26.667], [-17.301, -0.377, 26.667], [-15.909, -7.178, 26.667], [-20.046, -2.806, 26.667]]}, "run_times": ["search of a film's placings with PET-MAD (164 atoms): 81 s on 16 vCPUs (AMD EPYC).", "r²SCAN+rVV10 relaxation of a slab, 5 runs (44 to 164 atoms): 43 to 436 s each on 16 vCPUs (AMD EPYC, Intel Xeon).", "r²SCAN+rVV10 levels of a slab (164 atoms): 163 s on 16 vCPUs (Intel Xeon)."]}